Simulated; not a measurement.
{"formula": "BiIn2S4", "space_group": "Imma", "property": "optical response and colour of a metal", "method": {"name": "r²SCAN+rVV10", "program": "dft", "known_error": "In our tests on 21 metals, its reflectance near 633 nm missed the measured one by 4 percentage points in the median, but by 19 to 28 in copper, TiN and AuAl₂, and in an earlier test by 38 in VN."}, "notes": ["The spectrum is that of independent particles, without local fields or spin–orbit coupling. The free electrons' damping isn't calculated, but taken as 0.1 eV. The transitions between bands are smeared by 0.1 eV, and their lifetimes, which would smooth peaks and dips, are left out.", "A reflectance is a flat surface's at normal incidence, and the colour is that of its mirror reflection in daylight. They and ε are means over polarisations. The film is free-standing and has that mean ε, and the sunlight is AM1.5G. The sphere is far smaller than the wavelength, and a value for a range is a mean over photon energy.", "The lowest plasmon is taken as the first energy at which ε₁ rises through zero with an ε₂ under 2, or under 5 if that zero is sharp. The strongest peak of energy loss can lie far higher.", "The remaining notes are on the crystal's structure and ground state.", "Another structure of this formula, one built by analogy with a form of BiGa₂S₄, in space group P4/nnc, lies 79 meV per atom below the crystal."], "structure": {"cell": {"a": 7.875, "b": 8.095, "c": 11.25}, "sites": [["Bi", "4a", 0, 0, 0], ["In", "4c", 0.25, 0.25, 0.25], ["In", "4e", 0, 0.25, 0.6342], ["S", "8h", 0, 0.024, 0.2501], ["S", "8i", 0.2487, 0.25, 0.0102]], "relaxed_in": "r²SCAN+rVV10", "starting_structure": "a calculated one from the Alexandria database"}, "values": {"unscreened_plasma_energy_of_free_electrons_eV": 3.17, "least_unscreened_plasma_energy_over_polarisations_eV": 2.75, "polarisation_of_plasmon_and_onset": "along b", "lowest_plasmon_eV": 1.19, "interband_onset_eV": null, "width_of_clear_window_above_plasmon_eV": 0.0, "reflectance_percent": {"450 nm": 28, "550 nm": 24, "633 nm": 22, "650 nm": 21}, "permittivity_at_633_nm": {"ε1": 6.8, "ε2": 2.4}, "interband_ε2": {"0.5 eV": 5.3, "0.75 eV": 2.9, "1 eV": 1.6, "1.25 eV": 1.4, "1.5 eV": 1.9, "2 eV": 2.3, "3 eV": 4.6, "5 eV": 10}, "colour_CIELAB": {"L*": 56, "a*": 1, "b*": -7, "C*": 7}, "sunlight_absorbed_by_an_opaque_piece_percent": 70, "daylight_through_a_10_nm_film_percent": 69, "width_of_hyperbolic_range_eV": 0.03, "absorption_of_a_small_sphere_in_water_um2_per_um3": {"400 to 700 nm": 4.9, "700 to 1350 nm": 10}, "mean_interband_ε2_from_800_to_2500_nm": 2.1}, "ground_state": {"method": "r²SCAN+rVV10", "program": "dft", "energy_above_hull_meV_per_atom": 120, "magnetic_order": "none"}, "notes_on_the_results": {"notes": ["The free electrons' plasma energy is 3.17 eV (2.7 along a, 3.6 along b and 3.1 along c). The plasmon is given for light polarised along b, where the crystal conducts best. With the transitions between bands, the lowest plasmon lies at 1.19 eV, where that polarisation's ε₁ rises through zero and ε₂, with the free electrons' part, is 1.8. By axis, the lowest plasmons are: 0.99 eV along a, 1.19 eV along b and none under 8 eV (a zero at 1.14 eV is too damped) along c.", "Up to 8 eV, the mean ε₂ of the transitions between bands has a local peak of 13 at 4.5 eV. For light polarised along b, the ε₂ of the transitions between bands is already over 1 at 0.3 eV, the lowest energy that is looked at, so no onset is given. But it falls under 1 higher up. Counting only energies below 5 eV, it stays there longest from 0.60 eV, and that stretch ends at 0.79 eV. It is over 1 at the plasmon, so no clear window, in which it would stay under 1, opens there.", "At 633 nm, depending on the polarisation, it reflects 23% along a, 20% along b and 22% along c, a contrast of 2 points by the unrounded values.", "Between 0.5 and 5 eV, a small sphere of it in water absorbs with its most prominent peak at 1.04 eV, where its cross-section for each volume is 26 μm² per μm³ and ε is −3.5 + 2.5i for the polarisation that absorbs most. By 5 eV that cross-section has risen further, to 50. The sphere's plasmon needs ε₁ near −3.5 and a small ε₂.", "From 7.02 eV to 7.40 eV, ε₁ is negative for one polarisation and positive for another, and that is the widest of several such stretches. But to count as hyperbolic it has to be larger in size than ε₂ in both, and no such range is 0.05 eV wide. Within that stretch it comes nearest at 7.20 eV, where ε is −0.67 + 4.7i along a, −0.22 + 3.8i along b and 0.26 + 4.3i along c.", "The remaining notes are on the crystal's structure and ground state.", "Spin–orbit coupling takes the ground state's density of states at the Fermi level from 0.25 to 0.30 per eV per atom."]}, "run_times": {"this_property": ["r²SCAN+rVV10 single point with independent-particle optics (14 atoms, 192 k-points, 99 empty bands): 9.2 min on 16 vCPUs (AMD EPYC)."]}}